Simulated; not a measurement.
{"material": "P6/mmm AlB₂(0001) on I4/mmm MoSi₂(110)", "family": "joints between two conductors", "design": {"substrate": "MoSi2", "film": "AlB2", "fit": 1}, "method": "One abrupt interface between two stoichiometric slabs in vacuum, at 0 K, with the film strained to the substrate. Indices are on the axes of each space group's standard setting. Each crystal was relaxed beforehand in r²SCAN+rVV10 in VASP. The learned potential PET-MAD ranked its faces and endings, and with D3 chose the arrangement, and but for magnetic metals and some other magnets set the film's thinning and inner displacements and each slab's far face, which DFT holds as they are. r²SCAN+rVV10 in our DFT code (PAW, 480 eV, dipole correction) relaxed up to 6 Å on each side of the interface, and the same atoms of each slab alone, for up to three pairs of endings. The values are those of the pair with the highest work of separation less the cost of its two cuts, which is the potential's less what the bare slabs gain in DFT.", "check_against_measurements": {"summary": "The works were compared with published values for 30 pairs. The 6 pairs of solid elements, whose values rest on estimated surface energies, were 0.27 J/m² off (root mean square), but the 24 of a metal on a carbide, nitride or boride, mostly measured as liquid drops and then raised by 28% (the median by which the solid metals' calculated surface energies exceed their liquids' measured surface tensions), were 1.3 J/m² too high on average, and their differences hardly beat predicting none (1.15 against 1.26 J/m²). The work functions of 41 faces, nearly all of elements, were 0.31 eV off, and 0.11 eV too low on average. Works between other compounds, and the distance, are unchecked. About a fifth of the library was added after this comparison: most of its magnets, ordered alloys and semimetals, every crystal of over 24 atoms, and those with Pr, Nd or a noble gas.", "properties": {"work of separation": {"bar": "missed, with an error in a change of 1.18 J/m², against a bar of 0.45 and 1.44 for predicting no change", "least_change_taken_as_resolved": "1.45 J/m²"}, "contact potential": {"bar": "missed, with an error in a change of 0.41 eV, against a bar of 0.30 and 0.82 for predicting no change", "least_change_taken_as_resolved": "0.45 eV"}}}, "warnings": ["Nothing tests how far the two crystals would react in time, or whether this interface could be grown. Other faces, endings or oxygen contents can give very different values."], "substrate": {"formula": "MoSi2", "space_group": "I4/mmm", "lattice_lengths_A": [3.198, 3.198, 7.817], "face": "(110)", "cells_in_the_ending": 1, "outer_planes_before_relaxing": "MoSi₂, MoSi₂ at 2.3 Å", "on_the_relaxed_bare_face": "each element's outermost atom lies at a depth of 0.0 Å for Si and 0.1 Å for Mo", "bare_work_function_eV": 4.17}, "film": {"formula": "AlB2", "space_group": "P6/mmm", "lattice_lengths_A": [2.988, 2.988, 3.265], "face": "(0001)", "cells_in_the_ending": 1, "outer_planes_before_relaxing": "B₂, Al at 1.6 Å", "on_the_relaxed_bare_face": "each element's outermost atom lies at a depth of 0.0 Å for B and 1.5 Å for Al", "note": "The lattice lengths are the unstrained crystal's, and the bare levels the strained film's.", "bare_work_function_eV": 6.04}, "fit": "7 cells of AlB₂(0001) on 3 of MoSi₂(110), with [1-540] along [001], in 53.0 Å² and 138 atoms; the film is strained by −0.9% and −1.1% in the plane and +0.3% along its normal", "values": {"work_of_separation_J_per_m2": 3.13, "shortest_distance_across_A": 2.14, "contact_potential_eV": 1.87}, "standard_errors": {}, "definitions": {"work_of_separation_J_per_m2": "The energy to part the interface into two relaxed slabs, with the film still strained.", "shortest_distance_across_A": "The shortest distance between an atom of the substrate and one of the film.", "contact_potential_eV": "The film's work function less the substrate's, on the bare faces that join."}, "search": ["the learned potential PET-MAD, with D3's dispersion, relaxed 32 placings of 2 pairs of endings, and has a work of separation of 3.40 J/m² for this one", "MoSi₂ ends, before relaxing and in one cell of its face, in MoSi₂, MoSi₂ at 2.3 Å", "AlB₂ ends, before relaxing and in one cell of its face, in B₂, Al at 1.6 Å"], "other_endings": ["in the same DFT with AlB₂ ending in Al, B₂ at 1.6 Å, which ranks 0.41 J/m² behind: contact potential +0.29 eV and work of separation 2.74 J/m², with a bare work function of 4.46 eV for AlB₂ and Al–Si nearest across (its joined cell's furthest atom, of Al, moved 0.25 Å)"], "bonding": "shortest distance across 2.14 Å (B–Si, the film's atom first); contacts within 1.17 times their covalent radii and 0.7 Å of both atoms' shortest: B–Si 22.6 per nm² at 2.14–2.25 Å, B–Mo 26.4 per nm² at 2.22–2.63 Å", "structure": {"cell_A": [[-6.767, 3.915, 0.0], [-0.014, -7.829, 0.0], [0.0, 0.0, 38.4]], "symbols": "Mo Si Si Mo Si Si Mo Si Si Mo Si Si Mo Si Si Mo Si Si Mo Si Si Mo Si Si Mo Si Si Mo Si Si Mo Si Si Mo Si Si Mo Si Si Mo Si Si Mo Si Si Mo Si Si Mo Si Si Mo Si Si Al B B Al B B Al B B Al B B Al B B Al B B Al B B Al B B Al B B Al B B Al B B Al B B Al B B Al B B Al B B Al B B Al B B Al B B Al B B Al B B Al B B Al B B Al B B Al B B Al B B Al B B Al B B Al B B", "substrate_atoms": 54, "positions_from_the_learned_potential_A": [[-1.13, -1.95, 6.96], [-3.4, -0.64, 6.88], [-5.62, 0.65, 6.88], [-2.26, -3.91, 9.15], [-0.01, -2.6, 9.1], [-2.25, -1.31, 9.1], [-1.13, -1.96, 11.37], [-3.4, -0.65, 11.37], [-5.63, 0.65, 11.37], [-2.27, -3.91, 13.63], [-0.02, -2.6, 13.6], [-2.24, -1.32, 13.6], [-1.14, -1.98, 15.89], [-3.4, -0.65, 15.83], [-5.63, 0.64, 15.84], [-2.26, -3.92, 18.3], [-6.72, 1.26, 18.06], [-2.23, -1.28, 18.06], [-3.39, -5.87, 6.96], [-5.67, -4.55, 6.88], [-1.12, -7.18, 6.88], [-4.51, 0.0, 9.15], [-2.28, -6.52, 9.1], [-4.51, -5.22, 9.1], [-3.4, -5.87, 11.37], [-5.65, 3.27, 11.37], [-1.12, 0.65, 11.37], [-4.51, 0.01, 13.63], [-2.29, -6.51, 13.6], [-4.51, -5.23, 13.6], [-3.39, -5.85, 15.89], [-5.67, -4.56, 15.84], [-1.12, 0.65, 15.83], [-4.51, -0.01, 18.08], [-2.28, 1.27, 18.06], [-4.57, -5.19, 18.06], [-5.64, -1.95, 6.96], [-1.15, -4.55, 6.88], [-3.37, -3.26, 6.88], [-6.78, -3.91, 9.15], [-4.53, -2.6, 9.1], [-6.76, -1.31, 9.1], [-5.65, -1.96, 11.37], [-1.15, -4.56, 11.37], [-3.38, -3.27, 11.37], [-0.01, -0.01, 13.63], [-4.54, -2.6, 13.6], [-6.76, -1.31, 13.6], [-5.65, -1.96, 15.87], [-1.16, -4.56, 15.85], [-3.37, -3.27, 15.86], [-0.0, -0.0, 18.08], [-4.5, -2.57, 18.06], [-0.03, -5.27, 18.06], [-0.33, -1.68, 31.52], [-5.48, 2.78, 29.73], [-5.81, 1.11, 29.73], [-0.34, -1.69, 28.14], [-5.49, 2.78, 26.52], [-5.81, 1.11, 26.52], [-0.33, -1.69, 24.88], [-5.48, 2.78, 23.25], [-5.8, 1.1, 23.26], [-0.35, -1.68, 21.64], [-5.5, 2.81, 20.02], [-5.79, 1.09, 20.02], [-6.14, -0.56, 31.52], [-4.52, -0.01, 29.73], [-4.85, -1.69, 29.73], [-6.14, -0.57, 28.14], [-4.52, -0.01, 26.52], [-4.85, -1.69, 26.52], [-6.14, -0.57, 24.88], [-4.52, -0.01, 23.3], [-4.84, -1.69, 23.25], [-6.14, -0.55, 21.64], [-4.51, -0.01, 20.29], [-4.83, -1.66, 19.98], [-4.2, 1.67, 31.52], [-2.6, -5.61, 29.73], [-2.91, 0.55, 29.73], [-4.2, 1.67, 28.14], [-2.6, -5.61, 26.52], [-2.91, 0.55, 26.52], [-4.2, 1.66, 24.88], [-2.59, -5.6, 23.26], [-2.9, 0.55, 23.25], [-4.17, 1.66, 21.64], [-2.55, -5.59, 20.08], [-2.93, 0.55, 19.98], [-5.17, -3.36, 31.52], [-3.56, -2.81, 29.73], [-3.88, -4.49, 29.73], [-5.18, -3.37, 28.14], [-3.56, -2.81, 26.52], [-3.89, -4.49, 26.52], [-5.17, -3.37, 24.88], [-3.55, -2.81, 23.27], [-3.88, -4.48, 23.27], [-5.16, -3.38, 21.65], [-3.56, -2.84, 20.11], [-3.86, -4.51, 20.08], [-3.24, -1.12, 31.52], [-1.62, -0.57, 29.73], [-1.94, -2.25, 29.73], [-3.24, -1.13, 28.14], [-1.62, -0.57, 26.52], [-1.95, -2.25, 26.52], [-3.23, -1.13, 24.88], [-1.61, -0.57, 23.25], [-1.93, -2.25, 23.27], [-3.24, -1.15, 21.64], [-1.58, -0.57, 19.98], [-1.98, -2.25, 20.09], [-1.31, -6.72, 31.52], [-6.46, -2.25, 29.73], [-0.01, -0.01, 29.73], [-1.31, -6.72, 28.14], [-6.46, -2.25, 26.52], [-0.01, -0.01, 26.52], [-1.31, -6.72, 24.88], [-6.45, -2.25, 23.25], [-0.0, -0.01, 23.3], [-1.29, -6.7, 21.64], [-6.47, -2.26, 19.98], [-6.77, 3.91, 20.29], [-2.27, -3.92, 31.52], [-0.66, -3.37, 29.73], [-0.98, -5.04, 29.73], [-2.28, -3.93, 28.14], [-0.66, -3.37, 26.52], [-0.99, -5.05, 26.52], [-2.27, -3.93, 24.88], [-0.65, -3.38, 23.27], [-0.98, -5.05, 23.27], [-2.27, -3.92, 21.68], [-0.67, -3.33, 20.08], [-0.97, -5.0, 20.11]], "relaxed_positions_A": [[-1.13, -1.95, 6.96], [-3.4, -0.64, 6.88], [-5.62, 0.65, 6.88], [-2.26, -3.91, 9.15], [-0.01, -2.6, 9.1], [-2.25, -1.31, 9.1], [-1.13, -1.96, 11.37], [-3.4, -0.65, 11.37], [-5.63, 0.65, 11.37], [-2.26, -3.92, 13.65], [-0.02, -2.6, 13.61], [-2.24, -1.32, 13.62], [-1.14, -1.97, 15.91], [-3.39, -0.65, 15.85], [-5.64, 0.65, 15.87], [-2.27, -3.92, 18.34], [-6.72, 1.28, 18.14], [-2.25, -1.29, 18.11], [-3.39, -5.87, 6.96], [-5.67, -4.55, 6.88], [-1.12, -7.18, 6.88], [-4.51, 0.0, 9.15], [-2.28, -6.52, 9.1], [-4.51, -5.22, 9.1], [-3.4, -5.87, 11.37], [-5.65, 3.27, 11.37], [-1.12, 0.65, 11.37], [-4.51, 0.0, 13.64], [-2.29, -6.51, 13.62], [-4.51, -5.23, 13.61], [-3.39, -5.86, 15.91], [-5.66, -4.57, 15.87], [-1.13, 0.64, 15.85], [-4.51, -0.01, 18.09], [-2.27, 1.28, 18.1], [-4.58, -5.21, 18.14], [-5.64, -1.95, 6.96], [-1.15, -4.55, 6.88], [-3.37, -3.26, 6.88], [-6.78, -3.91, 9.15], [-4.53, -2.6, 9.1], [-6.76, -1.31, 9.1], [-5.65, -1.96, 11.37], [-1.15, -4.56, 11.37], [-3.38, -3.27, 11.37], [-0.0, -0.0, 13.64], [-4.53, -2.6, 13.62], [-6.76, -1.31, 13.62], [-5.65, -1.96, 15.91], [-1.16, -4.56, 15.89], [-3.37, -3.27, 15.89], [-0.0, 0.0, 18.09], [-4.51, -2.6, 18.13], [-0.02, -5.24, 18.13], [-0.33, -1.67, 31.59], [-5.48, 2.79, 29.79], [-5.8, 1.12, 29.79], [-0.33, -1.68, 28.21], [-5.48, 2.79, 26.58], [-5.81, 1.11, 26.58], [-0.33, -1.68, 24.94], [-5.48, 2.79, 23.33], [-5.8, 1.11, 23.33], [-0.36, -1.68, 21.67], [-5.49, 2.8, 20.1], [-5.8, 1.1, 20.1], [-6.13, -0.56, 31.59], [-4.51, -0.0, 29.79], [-4.84, -1.68, 29.79], [-6.13, -0.56, 28.21], [-4.52, -0.01, 26.58], [-4.84, -1.68, 26.58], [-6.13, -0.56, 24.94], [-4.52, -0.0, 23.34], [-4.85, -1.68, 23.31], [-6.15, -0.54, 21.67], [-4.52, -0.01, 20.32], [-4.83, -1.66, 20.03], [-4.19, 1.68, 31.59], [-2.59, -5.6, 29.79], [-2.9, 0.56, 29.79], [-4.19, 1.68, 28.21], [-2.59, -5.6, 26.58], [-2.9, 0.56, 26.58], [-4.19, 1.67, 24.94], [-2.59, -5.6, 23.32], [-2.9, 0.55, 23.31], [-4.16, 1.67, 21.67], [-2.55, -5.6, 20.12], [-2.93, 0.55, 20.02], [-5.17, -3.35, 31.59], [-3.55, -2.8, 29.79], [-3.88, -4.48, 29.79], [-5.17, -3.36, 28.21], [-3.55, -2.8, 26.58], [-3.88, -4.48, 26.58], [-5.17, -3.36, 24.94], [-3.55, -2.8, 23.33], [-3.88, -4.47, 23.33], [-5.14, -3.39, 21.67], [-3.57, -2.84, 20.16], [-3.86, -4.52, 20.15], [-3.23, -1.12, 31.59], [-1.61, -0.56, 29.79], [-1.94, -2.24, 29.79], [-3.23, -1.12, 28.21], [-1.61, -0.56, 26.58], [-1.94, -2.24, 26.58], [-3.23, -1.12, 24.94], [-1.61, -0.56, 23.31], [-1.94, -2.24, 23.32], [-3.24, -1.16, 21.65], [-1.59, -0.56, 20.02], [-1.98, -2.24, 20.12], [-1.3, -6.71, 31.59], [-6.45, -2.24, 29.79], [0.0, -0.0, 29.79], [-1.31, -6.71, 28.21], [-6.46, -2.24, 26.58], [-0.0, -0.0, 26.58], [-1.3, -6.72, 24.94], [-6.45, -2.25, 23.31], [0.0, -0.01, 23.34], [-1.29, -6.68, 21.65], [-6.46, -2.26, 20.03], [-6.77, 3.91, 20.32], [-2.27, -3.91, 31.59], [-0.65, -3.36, 29.79], [-0.98, -5.04, 29.79], [-2.27, -3.92, 28.21], [-0.65, -3.36, 26.58], [-0.98, -5.04, 26.58], [-2.27, -3.92, 24.94], [-0.65, -3.37, 23.33], [-0.98, -5.04, 23.33], [-2.27, -3.92, 21.71], [-0.67, -3.31, 20.15], [-0.96, -4.99, 20.16]], "largest_force_eV_per_A": 0.07}, "run_times": ["structure search with the learned potential PET-MAD and D3 (138 atoms): 206 s on 16 vCPUs (AMD EPYC).", "r²SCAN+rVV10 relaxation of a slab in our DFT code, 5 runs (54 to 138 atoms): 117 to 567 s each on 16 vCPUs (Intel Xeon).", "r²SCAN+rVV10 single point of a slab in our DFT code, 5 runs (54 to 138 atoms): 62 to 476 s each on 16 vCPUs (Intel Xeon)."]}